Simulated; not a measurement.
{"series": "Ni in place of Si at the grain boundaries of WSi2 (C11b)", "what_changes": "the boundary", "about": "These values are gathered from the members' own records, and the series may have further members that aren't given here. A pair of members is compared in the methods that have both. The methods disagree on it if two put it in opposite orders, each by more than any stated margin, and it's otherwise too close to tell if one is within that margin. Signs are counted likewise. A percentage is null where the mean size is within the margin. Agreement between methods doesn't show that they're right.", "quantities": [{"quantity": "segregation energy, in eV: the guest's lowest form at the boundary less its lowest in the bulk, so negative where it's bound", "methods_and_checks": [{"for": ["(112)[1-10] symmetric tilt boundary"], "about": "r²SCAN relaxations, from a learned potential's search, with the other methods as single points on those structures, scaled to their own lattices. They're at 0 K, with one guest in a small periodic cell. A guest is kept to its named sort of site, in the bulk too, though it may prefer another. In our tests on 6 cases in conducting compounds, twice the area moved the lowest segregation energy by 0.03 eV on average (3% of the mean size, and at most 0.05 eV), and the change in the work of separation by 0.02 eV on average (2% of the mean size, and at most 0.03 eV). Harder searches on other potentials found a form over 0.05 eV lower, in the bulk or at the boundary, in 1 of 20 random cases, and on the faces in 1 of 20. The wider cells were of NiAl, RuAl and TiN, the searches were in those, ZrN and TaN, and neither had a silicide or an antisite. In MoSi2 and WSi2 a defect's energy can converge slowly with the cell's size. So a weak binding's sign may differ at a lower coverage. For Si sites at this twin the two cells' errors mostly cancel, so the perfect crystal's usual cell is kept. Too few measurements could be compared to pass or fail our segregation energies in conducting compounds. Against the only one, a loosely measured free energy in NiAl, r²SCAN bound the guest too strongly, by 438% of the measured size."}, {"for": ["(114)[1-10] symmetric tilt boundary"], "about": "r²SCAN relaxations, from a learned potential's search, with the other methods as single points on those structures, scaled to their own lattices. They're at 0 K, with one guest in a small periodic cell. A guest is kept to its named sort of site, in the bulk too, though it may prefer another. In our tests on 6 cases in conducting compounds, twice the area moved the lowest segregation energy by 0.03 eV on average (3% of the mean size, and at most 0.05 eV), and the change in the work of separation by 0.02 eV on average (2% of the mean size, and at most 0.03 eV). Harder searches on other potentials found a form over 0.05 eV lower, in the bulk or at the boundary, in 1 of 20 random cases, and on the faces in 1 of 20. The wider cells were of NiAl, RuAl and TiN, the searches were in those, ZrN and TaN, and neither had a silicide or an antisite. The perfect crystal's energy, from which a segregation energy counts, is corrected to a cell of 432 sites, by a method's own change there, or else by that of r²SCAN (or RPBE, for RPBE+D4). In MoSi2 and WSi2 a defect's energy can converge slowly with the cell's size. So a weak binding's sign may differ at a lower coverage. Too few measurements could be compared to pass or fail our segregation energies in conducting compounds. Against the only one, a loosely measured free energy in NiAl, r²SCAN bound the guest too strongly, by 438% of the measured size."}], "members": [{"member": "(112)[1-10] symmetric tilt boundary", "r²SCAN": -0.95, "PBEsol": -0.89, "RPBE": -0.81}, {"member": "(114)[1-10] symmetric tilt boundary", "r²SCAN": -1.98, "PBEsol": -1.82, "RPBE": -1.67}], "agreement": {"margin": 0.05, "all methods": {"on_each_member's_sign": {"agree": 2, "disagree": 0}, "on_each_pair's_order": {"agree": 1, "disagree": 0}}, "PBEsol against r²SCAN": {"on_each_member's_sign": {"agree": 2, "disagree": 0}, "on_each_pair's_order": {"agree": 1, "disagree": 0}, "mean_difference": 0.11, "mean_absolute_difference_as_percent_of_the_mean_size": 7.5, "mean_absolute_difference_in_changes_between_members_as_percent_of_their_mean_size": 9.7}, "RPBE against r²SCAN": {"on_each_member's_sign": {"agree": 2, "disagree": 0}, "on_each_pair's_order": {"agree": 1, "disagree": 0}, "mean_difference": 0.225, "mean_absolute_difference_as_percent_of_the_mean_size": 15.4, "mean_absolute_difference_in_changes_between_members_as_percent_of_their_mean_size": 16.5}}}, {"quantity": "change in the ideal work of separation, in eV for each guest, when the boundary is parted into two free faces, with the guest in its lowest form on or just under either face", "methods_and_checks": ["r²SCAN relaxations, from a learned potential's search, with the other methods as single points on those structures, scaled to their own lattices. They're at 0 K, with one guest in a small periodic cell. A guest is kept to its named sort of site, in the bulk too, though it may prefer another. In our tests on 6 cases in conducting compounds, twice the area moved the lowest segregation energy by 0.03 eV on average (3% of the mean size, and at most 0.05 eV), and the change in the work of separation by 0.02 eV on average (2% of the mean size, and at most 0.03 eV). Harder searches on other potentials found a form over 0.05 eV lower, in the bulk or at the boundary, in 1 of 20 random cases, and on the faces in 1 of 20. The wider cells were of NiAl, RuAl and TiN, the searches were in those, ZrN and TaN, and neither had a silicide or an antisite. Too few measurements could be compared to pass or fail our changes to cohesion in conducting compounds. r²SCAN had the right sign for 0 of 2 guests that mechanical tests find to strengthen NiAl's boundaries, or for 2 of 2 with the guest left where the cut finds it. No other compound was checked."], "members": [{"member": "(112)[1-10] symmetric tilt boundary"}, {"member": "(114)[1-10] symmetric tilt boundary", "r²SCAN": 1.38, "PBEsol": 1.33, "RPBE": 1.27}]}]}